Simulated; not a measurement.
{"formula": "Ti4NbCo", "space_group": "C2/m", "property": "magnetocrystalline anisotropy and orbital moments", "method": {"name": "r²SCAN with spin–orbit coupling, in the projected form, by second variation, summed by tetrahedra", "program": "dft", "known_error": "On 20 ferromagnetic metals in our tests, given their measured structures and orders, it had the measured easy direction for 16 and the anisotropy constant within a factor of two for 10, but another order can reverse its sign. r²SCAN has no unique form for spins that can tilt. On 60 random magnets with small cells, in the DFT code but with smearing, older PAW data and coarser k-meshes, the spin–orbit part in its multicollinear form, which we trust less, differed from the projected form's by a median of 21%, and had the other sign for 6. In the projected form, second variation came within 10% of self-consistent runs for 56 of the 58 of those that had both."}, "notes": ["The anisotropy is for 0 K, and includes the dipolar energy. We haven't tested the orbital moments against measurements.", "An element's sites are numbered as they come in the structure.", "The remaining notes are on the crystal's structure and ground state.", "r²SCAN puts the magnetic metals Cr, Fe and Co too low in energy beside many of their compounds, so one that has been made can seem unstable, most of all where that element is among its competing phases.", "r²SCAN can give a metal moments that are too large, or that the real one lacks, and can choose the wrong order."], "caution": "The crystal's structure or ground state is in some doubt; see the notes after the results.", "values": {"anisotropy_constant_MJ_per_m3": 0.03, "anisotropy_energy_meV_per_magnetic_atom": 0.018, "easy_axis": "b", "hard_axis": "[0.27 0 1]", "direction_is_clear_of_the_k_point_error": true, "orbital_moments_μB": {"spins along b": {"Ti1": -0.007, "Ti2": -0.001, "Co": 0.05}, "spins along [401]": {"Ti1": -0.005, "Ti2": -0.006, "Co": 0.05}}}, "structure": {"cell": {"a": 9.483, "b": 4.365, "c": 5.623, "beta": 124.59}, "sites": [["Ti", "4i", 0.3098, 0, 0.6722], ["Ti", "4i", 0.3482, 0, 0.1943], ["Nb", "2a", 0, 0, 0], ["Co", "2c", 0, 0, 0.5]], "relaxed_in": "r²SCAN", "starting_structure": "a calculated one from the Alexandria database"}, "ground_state": {"method": "r²SCAN", "program": "dft", "energy_above_hull_meV_per_atom": 92, "magnetic_order": "ferromagnetic", "kind_of_order_is_decided_in_this_method": false}, "notes_on_the_results": {"notes": ["Spin–orbit coupling is added to the collinear state by second variation. In r²SCAN the spin moments within atomic spheres are Ti1 −0.23, Ti2 −0.10, Nb 0.13, Co 1.37 μB.", "The easiest direction is b. Spins along [401] cost 0.0182 meV per magnetic atom more, and along [0.27 0 1], the hardest, 0.1030. The barrier between the first two is K = 0.0304 MJ/m³, to within about 0.0070 from the k-points and how they are summed.", "In meV per magnetic atom, the energy along [401] less that along b is made of +0.0097 from spin–orbit coupling in second variation with smearing, +0.0056 from removing the smearing and +0.0030 from the dipolar fields between the atoms (without a sample's shape). Half the change in each element's spin–orbit energy is Ti +0.0011, Nb +0.0094, Co −0.0009. That splits what two elements cause together equally between them, and would add up to the first part if second order were exact. The shares leave out what removing the smearing adds, so they are at best a rough guide to which element causes the anisotropy.", "Orbital moments are means over a site's atoms, projected on orthogonalised (Löwdin) atomic orbitals, in second variation, and positive where parallel to the atom's spin.", "The dipolar part is summed over the spin density of the run without spin–orbit coupling. It leaves out each atom's field on itself, taking an atom to be all the points that lie nearest to it. With touching spheres as the atoms, it would be +0.0027 meV per magnetic atom, in place of +0.0030.", "In its projected form, r²SCAN sees the spin density only along the direction that is being tested, so a tilt of the spins away from that direction has no exchange field.", "The finest k-mesh has 3,840 points. The directions' energies are summed on it by tetrahedra, which have no smearing but converge more slowly with the k-mesh. The density, the spin and orbital moments and the elements' shares have a Gaussian smearing of 0.1 eV. The PAW data and the cutoff, of 561 eV, are the defaults of the DFT code.", "The remaining notes are on the crystal's structure and ground state.", "The magnetic order is undecided, since the lowest states are too close to rank with confidence."]}, "run_times": {"this_property": ["r²SCAN single point (6 atoms, 480 k-points, spin-polarised): 46 s on 4 vCPUs (Intel Xeon).", "NumPy and SciPy, dipolar sum over the spin density: 4 s on 4 vCPUs (Intel Xeon).", "r²SCAN single point with force-theorem magnetic anisotropy, continued from the converged state (6 atoms, 480 k-points, 3,840-point k-mesh for the non-self-consistent bands, spin-polarised): 6.0 min on 4 vCPUs (Intel Xeon).", "Together these used 27 vCPU-minutes."]}}